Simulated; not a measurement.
{"formula": "Mg6SeS5", "space_group": "C2/m", "property": "point defect", "of": {"defect": "Eu on Mg's site", "site": ["Mg", "8j", 0.245, 0.3293, 0.7475]}, "method": {"name": "HSE06 supercell at one k-point, with the atoms held where r²SCAN left them after a search in PBEsol, and corrected for its size", "program": "VASP 6.6.1, with our DFT code for the band gap and the permittivities, and pydefect 0.10.1 for the correction", "known_error": "Levels of a 4f shell weren't checked against measurement, but in r²SCAN Eu's lay 1.1 and 2.9 eV nearer the valence band, in two crystals, than an empirical model of spectra puts them."}, "notes": ["Where Eu has a partly filled d or f shell, its levels are less sure, since its structures and spins are r²SCAN's, and a hybrid too can misplace such a shell. Spin–orbit coupling is left out, though it is strong in the f shell of Eu.", "Each charge's spin was set by Hund's rule. Only the nearest neighbours are listed, so longer bonds may be left out.", "The remaining notes are on the crystal's structure and ground state.", "The gap in r²SCAN is typically 20 to 30% too narrow, by our tests."], "caution": "Some of these results are doubtful; see the notes after them.", "structure": {"cell": {"a": 6.43, "b": 11.138, "c": 6.428, "beta": 109.47}, "sites": [["Mg", "4i", 0.2568, 0, 0.7463], ["Mg", "8j", 0.245, 0.3293, 0.7475], ["Se", "2a", 0, 0, 0], ["S", "2d", 0, 0.5, 0.5], ["S", "4g", 0, 0.3336, 0], ["S", "4h", 0, 0.1667, 0.5]], "relaxed_in": "r²SCAN", "starting_structure": "a calculated one from the Alexandria database"}, "values": {"host_band_gap_eV": 3.54, "stable_charges": [1, 0], "transition_levels": [{"charges": "+1/0", "above_valence_band_eV": 1.18, "below_conduction_band_eV": 2.36}]}, "ground_state": {"method": "r²SCAN", "program": "our DFT code", "energy_above_hull_meV_per_atom": 9, "magnetic_order": "none"}, "notes_on_the_results": {"notes": ["Charges from +3 to −3 were calculated, in a supercell of 48 atoms whose images lie 9.8 Å apart. There, at one mean-value k-point, away from Γ, VASP relaxed 23 defect structures with PBEsol, and then, with r²SCAN, the best at each charge that the defect held. A relaxation stops, often at its first step in the second functional, once it is predicted to gain under 4 meV more in the first or 8 meV in the second, and that gain is counted. One that runs out of steps may have up to 50 meV left. The size correction (after Kumagai and Oba) uses a static permittivity of 15.3. Of two sites it is on the one that is lowest at a charge of +1, by 0.03 eV in PBEsol. Its other charges were started only there, and on another site its levels may differ.", "VASP then ran HSE06 on three of the defect's structures and on the perfect cell, with the atoms held. Those are the states that were stable in r²SCAN or might become so, and the hybrid hasn't tested any other charge. The valence-band top is the perfect cell's highest level, moved by r²SCAN's step from its k-point to the true top, and the gap of 3.5 eV is HSE06's by our DFT code.", "As the Fermi level rises through the gap, the defect's charge goes from +1 to 0. (+1/0) lies 1.18 eV above the valence-band top and 2.36 eV below the conduction-band bottom. No negative state was found to be stable in the gap.", "Counting from the valence-band top, the study from r²SCAN's energies, in the same gap, has (+1/0) at 1.43 eV.", "At a charge of +1, with six unpaired electrons and 97% of the atoms' spin on one Eu, it has 5 S at 2.72 to 2.76 Å and 1 Se at 2.83 Å, where Mg had 5 S at 2.57 to 2.64 Å and 1 Se at 2.68 Å. At a charge of 0, with seven unpaired electrons and 99% of the atoms' spin on one Eu, it has 5 S at 2.75 to 2.79 Å and 1 Se at 2.85 Å, where Mg had 5 S at 2.57 to 2.64 Å and 1 Se at 2.68 Å.", "In HSE06 some of the charge is in a band at a charge of +2, so that state is left out.", "HSE06 often makes so wide a gap too narrow, by a few tenths of an eV or, in the widest, by over 2 eV, so levels may lie further from one edge or both than is given, and one just inside the true gap may be missed."]}, "run_times": {"this_property": ["Our DFT code, r²SCAN single point (12 atoms, 36 k-points): 8 s on 4 vCPUs (AMD EPYC).", "Our DFT code, HSE06 single point with band energies (12 atoms, 3×3×3 k-mesh, bands at 3 k-points): 40 s on 16 vCPUs (AMD EPYC).", "Our DFT code, r²SCAN single point with band energies (12 atoms, 100 k-points, bands at 4 k-points): 9 s on 4 vCPUs (AMD EPYC).", "Our DFT code, r²SCAN DFPT Γ-point phonons, permittivity and Born charges with their ground state (12 atoms, 36 k-points, further k-points of its own for the field's response): 37 s on 16 vCPUs (AMD EPYC).", "pydefect, finite-size charge corrections, 27 runs: 1 to 3 s each on 4 vCPUs, summing to 55 s.", "Its runs, timed or not, include those on the perfect crystal, and the semilocal search for the defect's structures."]}}